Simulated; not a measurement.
{"series": "Core levels after adsorption of the methylsilanes on bare TiN(100)", "what_changes": "the number of methyl groups", "about": "These values are gathered from the members' own records, and the series may have further members that aren't given here. A pair of members is compared in the methods that have both. The methods disagree on it if two put it in opposite orders, each by more than any stated margin, and it's otherwise too close to tell if one is within that margin. Signs are counted likewise. A percentage is null where the mean size is within the margin. Agreement between methods doesn't show that they're right.", "quantities": [{"quantity": "Si 2p3/2 binding energy from the Fermi level, in eV", "methods_and_checks": ["Plane-wave PAW DFT in VASP 6.6.1, as the difference of total energies with and without a core hole, corrected on a surface for the hole's periodic images. Each functional takes the same structure, which r²SCAN+rVV10 in our DFT code relaxed, mostly from a learned potential's proposal. Each element's binding energies are tied to one measured line, so the functionals' agreement on their size shows little, and it's their changes between members that test them. The runs have a frozen core, and on our test molecules r²SCAN's 2p shifts of Al, Si, P and S were on average 6 to 7% larger than all-electron PySCF's, by up to 0.6 eV, and some metals' were off by as large a share or more. A small shift whose initial- and final-state parts nearly cancel can be off by a larger one. A member with unlike atoms of an element gives the sort that its note names. Unless the quantity names an element, that atom can be of another element from one member to the next, as the one that binds comes first. Outside metals each face has its own zero, its vacuum level, so a change of binding energy between faces includes that of their potentials, and spectra wouldn't show it as it stands. Members can differ in their site and coverage, and their own records have the known errors."], "members": [{"member": "SiH4", "note": "2p3/2 of Si in SiH4, bonded to 4 H, and to N of the surface; its sort is unchecked against measurements", "r²SCAN": 101.47, "RPBE": 101.36, "PBEsol": 101.28}, {"member": "SiHMe3", "note": "2p3/2 of Si in SiHMe3, bonded to H and 3 C; its own record has a doubt; its sort is unchecked against measurements. With a hole in every cell the work function is under 2 eV, so the species probably draws too many electrons.", "r²SCAN": 102.11, "RPBE": 101.98, "PBEsol": 101.88}], "agreement": {"margin": 0.1, "all methods": {"on_each_member's_sign": {"agree": 2, "disagree": 0}, "on_each_pair's_order": {"agree": 1, "disagree": 0}}, "RPBE against r²SCAN": {"on_each_member's_sign": {"agree": 2, "disagree": 0}, "on_each_pair's_order": {"agree": 1, "disagree": 0}, "mean_difference": -0.12, "mean_absolute_difference_as_percent_of_the_mean_size": 0.1, "mean_absolute_difference_in_changes_between_members_as_percent_of_their_mean_size": 3.1}, "PBEsol against r²SCAN": {"on_each_member's_sign": {"agree": 2, "disagree": 0}, "on_each_pair's_order": {"agree": 1, "disagree": 0}, "mean_difference": -0.21, "mean_absolute_difference_as_percent_of_the_mean_size": 0.2, "mean_absolute_difference_in_changes_between_members_as_percent_of_their_mean_size": 6.3}}}, {"quantity": "shift of the named atom's line from the free molecule's, in eV", "methods_and_checks": ["Plane-wave PAW DFT in VASP 6.6.1, as the difference of total energies with and without a core hole, corrected on a surface for the hole's periodic images. Each functional takes the same structure, which r²SCAN+rVV10 in our DFT code relaxed, mostly from a learned potential's proposal. Each element's binding energies are tied to one measured line, so the functionals' agreement on their size shows little, and it's their changes between members that test them. The runs have a frozen core, and on our test molecules r²SCAN's 2p shifts of Al, Si, P and S were on average 6 to 7% larger than all-electron PySCF's, by up to 0.6 eV, and some metals' were off by as large a share or more. A small shift whose initial- and final-state parts nearly cancel can be off by a larger one. A member with unlike atoms of an element gives the sort that its note names. Unless the quantity names an element, that atom can be of another element from one member to the next, as the one that binds comes first. Outside metals each face has its own zero, its vacuum level, so a change of binding energy between faces includes that of their potentials, and spectra wouldn't show it as it stands. Members can differ in their site and coverage, and their own records have the known errors."], "members": [{"member": "SiH4", "note": "2p3/2 of Si in SiH4, bonded to 4 H, and to N of the surface; counted from free SiH4's Si bonded to 4 H; its sort is unchecked against measurements", "r²SCAN": -2.92, "RPBE": -3.12, "PBEsol": -2.91}, {"member": "SiHMe3", "note": "2p3/2 of Si in SiHMe3, bonded to H and 3 C; counted from free SiHMe3's Si bonded to H and 3 C; its own record has a doubt; its sort is unchecked against measurements. With a hole in every cell the work function is under 2 eV, so the species probably draws too many electrons.", "r²SCAN": -1.15, "RPBE": -1.32, "PBEsol": -1.21}], "agreement": {"margin": 0.1, "all methods": {"on_each_member's_sign": {"agree": 2, "disagree": 0}, "on_each_pair's_order": {"agree": 1, "disagree": 0}}, "RPBE against r²SCAN": {"on_each_member's_sign": {"agree": 2, "disagree": 0}, "on_each_pair's_order": {"agree": 1, "disagree": 0}, "mean_difference": -0.185, "mean_absolute_difference_as_percent_of_the_mean_size": 9.1, "mean_absolute_difference_in_changes_between_members_as_percent_of_their_mean_size": 1.7}, "PBEsol against r²SCAN": {"on_each_member's_sign": {"agree": 2, "disagree": 0}, "on_each_pair's_order": {"agree": 1, "disagree": 0}, "mean_difference": -0.025, "mean_absolute_difference_as_percent_of_the_mean_size": 1.7, "mean_absolute_difference_in_changes_between_members_as_percent_of_their_mean_size": 4.0}}}, {"quantity": "shift from the substrate's own line, of a surface atom that the species has changed, in eV", "methods_and_checks": ["Plane-wave PAW DFT in VASP 6.6.1, as the difference of total energies with and without a core hole, corrected on a surface for the hole's periodic images. Each functional takes the same structure, which r²SCAN+rVV10 in our DFT code relaxed, mostly from a learned potential's proposal. Each element's binding energies are tied to one measured line, so the functionals' agreement on their size shows little, and it's their changes between members that test them. The runs have a frozen core, and on our test molecules r²SCAN's 2p shifts of Al, Si, P and S were on average 6 to 7% larger than all-electron PySCF's, by up to 0.6 eV, and some metals' were off by as large a share or more. A small shift whose initial- and final-state parts nearly cancel can be off by a larger one. A member with unlike atoms of an element gives the sort that its note names. Unless the quantity names an element, that atom can be of another element from one member to the next, as the one that binds comes first. Outside metals each face has its own zero, its vacuum level, so a change of binding energy between faces includes that of their potentials, and spectra wouldn't show it as it stands. Members can differ in their site and coverage, and their own records have the known errors."], "members": [{"member": "SiH4", "note": "1s of surface N bonded to 5 Ti, and to Si of the species; its sort is unchecked against measurements", "r²SCAN": 0.3, "RPBE": 0.26, "PBEsol": 0.24}, {"member": "SiHMe3", "note": "2p3/2 of surface Ti bonded to 5 N and H; its sort is unchecked against measurements", "r²SCAN": 0.05, "RPBE": 0.03, "PBEsol": 0.03}], "agreement": {"margin": 0.1, "all methods": {"on_each_member's_sign": {"agree": 1, "disagree": 0, "too_close_to_tell": 1}, "on_each_pair's_order": {"agree": 1, "disagree": 0}}, "RPBE against r²SCAN": {"on_each_member's_sign": {"agree": 1, "disagree": 0, "too_close_to_tell": 1}, "on_each_pair's_order": {"agree": 1, "disagree": 0}, "mean_difference": -0.03, "mean_absolute_difference_as_percent_of_the_mean_size": 17.1, "mean_absolute_difference_in_changes_between_members_as_percent_of_their_mean_size": 8.0}, "PBEsol against r²SCAN": {"on_each_member's_sign": {"agree": 1, "disagree": 0, "too_close_to_tell": 1}, "on_each_pair's_order": {"agree": 1, "disagree": 0}, "mean_difference": -0.04, "mean_absolute_difference_as_percent_of_the_mean_size": 22.9, "mean_absolute_difference_in_changes_between_members_as_percent_of_their_mean_size": 16.0}}}]}